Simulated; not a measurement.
{"formula": "LaCu4Ga", "space_group": "Cmmm", "property": "Bader charges", "method": {"name": "r²SCAN, with Bader's analysis of the density", "program": "our DFT code", "known_error": "In our tests on over 100 crystals, our DFT code's and VASP's mean charges of an element differed by 0.01 e in the median, and by about 0.3 e at most, in perchlorates, where our DFT code's match a calculation with all the electrons."}, "notes": ["A Bader charge is not an oxidation state: in a salt it's usually smaller, and in an alloy it also counts how the atoms share the space.", "Our own script averages the atoms' charges, and gives any maximum of the density on a bond between two like atoms of a non-metal or metalloid to those atoms.", "Electrons between the atoms, as in an electride, count as an atom's unless the density has a maximum there."], "values": {"mean_charges_e": {"La": 1.46, "Cu": -0.31, "Ga": -0.2}, "mean_basin_volumes_Å3": {"La": 21.1, "Cu": 14.7, "Ga": 16.9}}, "structure": {"cell": {"a": 5.219, "b": 8.916, "c": 4.154}, "sites": [["La", "2a", 0, 0, 0], ["Cu", "4f", 0.25, 0.25, 0.5], ["Cu", "4i", 0, 0.3309, 0], ["Ga", "2c", 0.5, 0, 0.5]], "relaxed_in": "r²SCAN", "starting_structure": "a calculated one, made by putting other elements into a structure from the Materials Project or the Crystallography Open Database and relaxing it with the learned potential PET-OMat"}, "ground_state": {"method": "r²SCAN", "program": "our DFT code", "energy_above_hull_meV_per_atom": 8, "magnetic_order": "none"}, "run_times": {"this_property": ["Our DFT code, r²SCAN single point with Bader charges (6 atoms, 864 k-points): 33 s on 4 vCPUs (AMD EPYC)."]}}